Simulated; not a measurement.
{"series": "the passivants of one O vacancy (at O123, a vacancy of O) in a stack of amorphous Al₂O₃ on amorphous InGaZn₄O₇, by the passivant", "what_changes": "the passivant", "about": "These values are gathered from the members' own records, and the series may have further members that aren't given here. A pair of members is compared in the methods that have both. The methods disagree on it if two put it in opposite orders, each by more than any stated margin, and it's otherwise too close to tell if one is within that margin. Signs are counted likewise. A percentage is null where the mean size is within the margin. Agreement between methods doesn't show that they're right.", "quantities": [{"quantity": "the binding energy against the free atoms or radicals, in eV, with the Fermi level at mid-gap in amorphous InGaZn₄O₇", "methods_and_checks": ["Plane-wave PAW DFT, with waves that fade out about a cutoff of 510 eV and end at 561, the one k-point (¼, ¼, ¼) and 0.01 eV of Gaussian smearing. The meta-GGA r²SCAN and the screened hybrid HSE06 each relaxed all the atoms, at a fixed lattice. The learned potential PET-MAD proposed the forms. Each defect is in its lowest held charge, and a group such as OH is whole unless a note says otherwise. A layer's band edges are calculated apart, in the same functional on a k-mesh, and lined up by the potential at its inner atoms. They are the bulk material's, and lack a thin layer's confinement, though a monolayer's are those of the lone sheet. A crystal's have r²SCAN's shift from spin–orbit coupling, which nothing else has, and a glass's lie in the tails of its bands. Against 10 measured activation energies of H₂'s reaction with dangling bonds and of the H's loss, with zero-point terms, HSE06 was 0.35 eV off on average (16% of their size). That missed our marks, but beat predicting no change between like cases. The others' mean misses were: HISS 0.36 eV (17%), r²SCAN 0.39 eV (18%). At the Si and Ge of a channel, its barriers counted from H₂ in the gas were on average 0.33 eV too low (21%), and its energies to free an H atom 0.48 eV too high (18%). Some of the measured barriers count from H₂ dissolved in the oxide, which could move that first error by 0.1 eV (6%) either way. Those are all in Si, SiGe, SiC or SiO₂, and no other material's, passivant's or step's energy was checked. r²SCAN's anharmonic X–H stretches were on average 2.6% from 12 measured ones, some of them on free surfaces. That failed our check, as it did no better between like cases than predicting no change. Against 10 measured levels of dangling bonds at Si and SiC under SiO₂, HSE06 was 0.58 eV off on average (28% of the gap). That failed our check, as it did no better between like cases than predicting no change. On Si its +1/0 levels were on average 0.31 eV too low (28%), and its 0/−1 levels 0.13 eV too high (12%). On SiC those of a C adatom over a second-layer C, which may not be the measured centre, were 2.01 eV too high (62%). Against 46 measured levels of main-group defects in bulk crystals, placed in the middle of such stacks' channels, HSE06 gave a value for 43, and was 0.13 eV off on average (7% of the gap). That missed our marks, but beat predicting no change between like cases. Against 24 measured levels of transition metals placed likewise, HSE06 was 0.18 eV off on average (13% of the gap). That passed our check. Against 9 measured levels in insulators, which are less surely assigned, HSE06 gave a value for 7, and was 0.54 eV off on average (8% of the insulator's calculated gap), mostly too low. That missed our marks, but beat predicting no change between like cases. Against 36 measured valence offsets at insulators, HSE06 was 0.73 eV off on average (36% of their size), mostly too low. That missed our marks, but beat predicting no change between like cases. HSE06's isotropic hyperfine couplings were a median of 22% from 9 measured ones. That missed our marks, but beat predicting no change between like cases."], "members": [{"member": "2 F", "note": "At mid-gap HSE06 has the charge +2 when bare, and 0 with the passivant.", "HSE06": 7.64, "HISS": 7.94, "r²SCAN": 8.85}, {"member": "2 H", "note": "At mid-gap HSE06 has the charge +2 when bare, and +4 with the passivant. In HSE06's charge +4 the passivant has left the vacancy's neighbours, and bonds only to O112 and O245. That charge's energies and levels are those of the open vacancy with the passivant beside it. With the passivant: In HSE06 these atoms have left their sites in the clean stack, by up to 2.0 Å: in charge +4, Zn61. The energies and levels of such a charge include that rearrangement. With the passivant: In charge +2 the atoms ended in different forms in HSE06 and r²SCAN, so part of their difference is one of structure.", "HSE06": 6.98, "HISS": 7.29, "r²SCAN": 6.38}, {"member": "F", "note": "At mid-gap HSE06 has the charge +2 when bare, and +1 with the passivant.", "HSE06": 5.06, "HISS": 5.18, "r²SCAN": 5.66}, {"member": "H", "note": "At mid-gap HSE06 has the charge +2 when bare, and +3 with the passivant. In HSE06's charge +3 the passivant has left the vacancy's neighbours, and bonds only to O245. That charge's energies and levels are those of the open vacancy with the passivant beside it. In HSE06's charge +2 the passivant has left the vacancy's neighbours, and bonds only to O112. That charge's energies and levels are those of the open vacancy with the passivant beside it. In HSE06's charge +1 the passivant has left the vacancy's neighbours, and bonds only to O112. That charge's energies and levels are those of the open vacancy with the passivant beside it. With the passivant: In HSE06 these atoms have left their sites in the clean stack, by up to 2.0 Å: in charge +3, Zn61. The energies and levels of such a charge include that rearrangement. With the passivant: In charge +1 the atoms ended in different forms in HSE06 and r²SCAN, so part of their difference is one of structure.", "HSE06": 3.43, "HISS": 3.5, "r²SCAN": 3.19}, {"member": "N", "note": "At mid-gap HSE06 has the charge +2 when bare, and +4 with the passivant. With the passivant: In HSE06 these atoms have left their sites in the clean stack, by up to 3.4 Å: in charge +5 and +4, Zn61, O111, O122 and Al163; in charge +3 and +2, Zn61 and O122. The energies and levels of such a charge include that rearrangement. With the passivant: In HSE06's charge +5, +4 and +3 the stack has rebonded well beyond the defect, and an atom over 5 Å away has moved by over 1 Å. Its energy and levels include that rearrangement. ", "r²SCAN": 3.77}]}, {"quantity": "the energy that passivation takes up, in eV, with atoms exchanged with their elements and the Fermi level at mid-gap in amorphous InGaZn₄O₇"}, {"quantity": "the level +4/+2 with the passivant, in eV over the valence edge of amorphous InGaZn₄O₇", "methods_and_checks": ["Plane-wave PAW DFT, with waves that fade out about a cutoff of 510 eV and end at 561, the one k-point (¼, ¼, ¼) and 0.01 eV of Gaussian smearing. The meta-GGA r²SCAN and the screened hybrid HSE06 each relaxed all the atoms, at a fixed lattice. The learned potential PET-MAD proposed the forms. Each defect is in its lowest held charge, and a group such as OH is whole unless a note says otherwise. A layer's band edges are calculated apart, in the same functional on a k-mesh, and lined up by the potential at its inner atoms. They are the bulk material's, and lack a thin layer's confinement, though a monolayer's are those of the lone sheet. A crystal's have r²SCAN's shift from spin–orbit coupling, which nothing else has, and a glass's lie in the tails of its bands. Against 10 measured activation energies of H₂'s reaction with dangling bonds and of the H's loss, with zero-point terms, HSE06 was 0.35 eV off on average (16% of their size). That missed our marks, but beat predicting no change between like cases. The others' mean misses were: HISS 0.36 eV (17%), r²SCAN 0.39 eV (18%). At the Si and Ge of a channel, its barriers counted from H₂ in the gas were on average 0.33 eV too low (21%), and its energies to free an H atom 0.48 eV too high (18%). Some of the measured barriers count from H₂ dissolved in the oxide, which could move that first error by 0.1 eV (6%) either way. Those are all in Si, SiGe, SiC or SiO₂, and no other material's, passivant's or step's energy was checked. r²SCAN's anharmonic X–H stretches were on average 2.6% from 12 measured ones, some of them on free surfaces. That failed our check, as it did no better between like cases than predicting no change. Against 10 measured levels of dangling bonds at Si and SiC under SiO₂, HSE06 was 0.58 eV off on average (28% of the gap). That failed our check, as it did no better between like cases than predicting no change. On Si its +1/0 levels were on average 0.31 eV too low (28%), and its 0/−1 levels 0.13 eV too high (12%). On SiC those of a C adatom over a second-layer C, which may not be the measured centre, were 2.01 eV too high (62%). Against 46 measured levels of main-group defects in bulk crystals, placed in the middle of such stacks' channels, HSE06 gave a value for 43, and was 0.13 eV off on average (7% of the gap). That missed our marks, but beat predicting no change between like cases. Against 24 measured levels of transition metals placed likewise, HSE06 was 0.18 eV off on average (13% of the gap). That passed our check. Against 9 measured levels in insulators, which are less surely assigned, HSE06 gave a value for 7, and was 0.54 eV off on average (8% of the insulator's calculated gap), mostly too low. That missed our marks, but beat predicting no change between like cases. Against 36 measured valence offsets at insulators, HSE06 was 0.73 eV off on average (36% of their size), mostly too low. That missed our marks, but beat predicting no change between like cases. HSE06's isotropic hyperfine couplings were a median of 22% from 9 measured ones. That missed our marks, but beat predicting no change between like cases."], "members": [{"member": "2 H", "note": "In HSE06's charge +4 the passivant has left the vacancy's neighbours, and bonds only to O112 and O245. That charge's energies and levels are those of the open vacancy with the passivant beside it. With the passivant: In HSE06 these atoms have left their sites in the clean stack, by up to 2.0 Å: in charge +4, Zn61. The energies and levels of such a charge include that rearrangement. With the passivant: In charge +2 the atoms ended in different forms in HSE06 and r²SCAN, so part of their difference is one of structure.", "HSE06": 1.75, "HISS": 2.35, "TASK": 0.55, "r²SCAN": 0.77}, {"member": "N", "note": "With the passivant: In HSE06 these atoms have left their sites in the clean stack, by up to 3.4 Å: in charge +5 and +4, Zn61, O111, O122 and Al163; in charge +3 and +2, Zn61 and O122. The energies and levels of such a charge include that rearrangement. With the passivant: In HSE06's charge +5, +4 and +3 the stack has rebonded well beyond the defect, and an atom over 5 Å away has moved by over 1 Å. Its energy and levels include that rearrangement. ", "TASK": 0.06}]}, {"quantity": "the level +2/+1 with the passivant, in eV over the valence edge of amorphous InGaZn₄O₇", "methods_and_checks": ["Plane-wave PAW DFT, with waves that fade out about a cutoff of 510 eV and end at 561, the one k-point (¼, ¼, ¼) and 0.01 eV of Gaussian smearing. The meta-GGA r²SCAN and the screened hybrid HSE06 each relaxed all the atoms, at a fixed lattice. The learned potential PET-MAD proposed the forms. Each defect is in its lowest held charge, and a group such as OH is whole unless a note says otherwise. A layer's band edges are calculated apart, in the same functional on a k-mesh, and lined up by the potential at its inner atoms. They are the bulk material's, and lack a thin layer's confinement, though a monolayer's are those of the lone sheet. A crystal's have r²SCAN's shift from spin–orbit coupling, which nothing else has, and a glass's lie in the tails of its bands. Against 10 measured activation energies of H₂'s reaction with dangling bonds and of the H's loss, with zero-point terms, HSE06 was 0.35 eV off on average (16% of their size). That missed our marks, but beat predicting no change between like cases. The others' mean misses were: HISS 0.36 eV (17%), r²SCAN 0.39 eV (18%). At the Si and Ge of a channel, its barriers counted from H₂ in the gas were on average 0.33 eV too low (21%), and its energies to free an H atom 0.48 eV too high (18%). Some of the measured barriers count from H₂ dissolved in the oxide, which could move that first error by 0.1 eV (6%) either way. Those are all in Si, SiGe, SiC or SiO₂, and no other material's, passivant's or step's energy was checked. r²SCAN's anharmonic X–H stretches were on average 2.6% from 12 measured ones, some of them on free surfaces. That failed our check, as it did no better between like cases than predicting no change. Against 10 measured levels of dangling bonds at Si and SiC under SiO₂, HSE06 was 0.58 eV off on average (28% of the gap). That failed our check, as it did no better between like cases than predicting no change. On Si its +1/0 levels were on average 0.31 eV too low (28%), and its 0/−1 levels 0.13 eV too high (12%). On SiC those of a C adatom over a second-layer C, which may not be the measured centre, were 2.01 eV too high (62%). Against 46 measured levels of main-group defects in bulk crystals, placed in the middle of such stacks' channels, HSE06 gave a value for 43, and was 0.13 eV off on average (7% of the gap). That missed our marks, but beat predicting no change between like cases. Against 24 measured levels of transition metals placed likewise, HSE06 was 0.18 eV off on average (13% of the gap). That passed our check. Against 9 measured levels in insulators, which are less surely assigned, HSE06 gave a value for 7, and was 0.54 eV off on average (8% of the insulator's calculated gap), mostly too low. That missed our marks, but beat predicting no change between like cases. Against 36 measured valence offsets at insulators, HSE06 was 0.73 eV off on average (36% of their size), mostly too low. That missed our marks, but beat predicting no change between like cases. HSE06's isotropic hyperfine couplings were a median of 22% from 9 measured ones. That missed our marks, but beat predicting no change between like cases."], "members": [{"member": "2 H", "note": "In HSE06 these two charges are never the lowest together. In HSE06's charge +4 the passivant has left the vacancy's neighbours, and bonds only to O112 and O245. That charge's energies and levels are those of the open vacancy with the passivant beside it. With the passivant: In HSE06 these atoms have left their sites in the clean stack, by up to 2.0 Å: in charge +4, Zn61. The energies and levels of such a charge include that rearrangement. With the passivant: In charge +2 the atoms ended in different forms in HSE06 and r²SCAN, so part of their difference is one of structure.", "HSE06": 4.21, "HISS": 4.72, "TASK": 3.43}, {"member": "H", "note": "In HSE06 these two charges are never the lowest together. In HSE06's charge +3 the passivant has left the vacancy's neighbours, and bonds only to O245. That charge's energies and levels are those of the open vacancy with the passivant beside it. In HSE06's charge +2 the passivant has left the vacancy's neighbours, and bonds only to O112. That charge's energies and levels are those of the open vacancy with the passivant beside it. In HSE06's charge +1 the passivant has left the vacancy's neighbours, and bonds only to O112. That charge's energies and levels are those of the open vacancy with the passivant beside it. With the passivant: In HSE06 these atoms have left their sites in the clean stack, by up to 2.0 Å: in charge +3, Zn61. The energies and levels of such a charge include that rearrangement. With the passivant: In charge +1 the atoms ended in different forms in HSE06 and r²SCAN, so part of their difference is one of structure.", "HSE06": 1.45, "HISS": 2.05, "TASK": 0.41}, {"member": "N", "note": "In HSE06 these two charges are never the lowest together. With the passivant: In HSE06 these atoms have left their sites in the clean stack, by up to 3.4 Å: in charge +5 and +4, Zn61, O111, O122 and Al163; in charge +3 and +2, Zn61 and O122. The energies and levels of such a charge include that rearrangement. With the passivant: In HSE06's charge +5, +4 and +3 the stack has rebonded well beyond the defect, and an atom over 5 Å away has moved by over 1 Å. Its energy and levels include that rearrangement. ", "HSE06": 1.97, "HISS": 2.49, "TASK": 0.15, "r²SCAN": 0.53}], "agreement": {"margin": 0.05, "HISS against HSE06": {"on_each_member's_sign": {"agree": 3, "disagree": 0}, "on_each_pair's_order": {"agree": 3, "disagree": 0}, "mean_difference": 0.543, "mean_absolute_difference_as_percent_of_the_mean_size": 21.4, "mean_absolute_difference_in_changes_between_members_as_percent_of_their_mean_size": 3.3}, "TASK against HSE06": {"on_each_member's_sign": {"agree": 3, "disagree": 0}, "on_each_pair's_order": {"agree": 2, "disagree": 1}, "mean_difference": -1.21, "mean_absolute_difference_as_percent_of_the_mean_size": 47.7, "mean_absolute_difference_in_changes_between_members_as_percent_of_their_mean_size": 37.7}}}, {"quantity": "the level +2/0 with the passivant, in eV over the valence edge of amorphous InGaZn₄O₇", "methods_and_checks": ["Plane-wave PAW DFT, with waves that fade out about a cutoff of 510 eV and end at 561, the one k-point (¼, ¼, ¼) and 0.01 eV of Gaussian smearing. The meta-GGA r²SCAN and the screened hybrid HSE06 each relaxed all the atoms, at a fixed lattice. The learned potential PET-MAD proposed the forms. Each defect is in its lowest held charge, and a group such as OH is whole unless a note says otherwise. A layer's band edges are calculated apart, in the same functional on a k-mesh, and lined up by the potential at its inner atoms. They are the bulk material's, and lack a thin layer's confinement, though a monolayer's are those of the lone sheet. A crystal's have r²SCAN's shift from spin–orbit coupling, which nothing else has, and a glass's lie in the tails of its bands. Against 10 measured activation energies of H₂'s reaction with dangling bonds and of the H's loss, with zero-point terms, HSE06 was 0.35 eV off on average (16% of their size). That missed our marks, but beat predicting no change between like cases. The others' mean misses were: HISS 0.36 eV (17%), r²SCAN 0.39 eV (18%). At the Si and Ge of a channel, its barriers counted from H₂ in the gas were on average 0.33 eV too low (21%), and its energies to free an H atom 0.48 eV too high (18%). Some of the measured barriers count from H₂ dissolved in the oxide, which could move that first error by 0.1 eV (6%) either way. Those are all in Si, SiGe, SiC or SiO₂, and no other material's, passivant's or step's energy was checked. r²SCAN's anharmonic X–H stretches were on average 2.6% from 12 measured ones, some of them on free surfaces. That failed our check, as it did no better between like cases than predicting no change. Against 10 measured levels of dangling bonds at Si and SiC under SiO₂, HSE06 was 0.58 eV off on average (28% of the gap). That failed our check, as it did no better between like cases than predicting no change. On Si its +1/0 levels were on average 0.31 eV too low (28%), and its 0/−1 levels 0.13 eV too high (12%). On SiC those of a C adatom over a second-layer C, which may not be the measured centre, were 2.01 eV too high (62%). Against 46 measured levels of main-group defects in bulk crystals, placed in the middle of such stacks' channels, HSE06 gave a value for 43, and was 0.13 eV off on average (7% of the gap). That missed our marks, but beat predicting no change between like cases. Against 24 measured levels of transition metals placed likewise, HSE06 was 0.18 eV off on average (13% of the gap). That passed our check. Against 9 measured levels in insulators, which are less surely assigned, HSE06 gave a value for 7, and was 0.54 eV off on average (8% of the insulator's calculated gap), mostly too low. That missed our marks, but beat predicting no change between like cases. Against 36 measured valence offsets at insulators, HSE06 was 0.73 eV off on average (36% of their size), mostly too low. That missed our marks, but beat predicting no change between like cases. HSE06's isotropic hyperfine couplings were a median of 22% from 9 measured ones. That missed our marks, but beat predicting no change between like cases."], "members": [{"member": "2 H", "note": "In HSE06's charge +4 the passivant has left the vacancy's neighbours, and bonds only to O112 and O245. That charge's energies and levels are those of the open vacancy with the passivant beside it. With the passivant: In HSE06 these atoms have left their sites in the clean stack, by up to 2.0 Å: in charge +4, Zn61. The energies and levels of such a charge include that rearrangement. With the passivant: In charge +2 the atoms ended in different forms in HSE06 and r²SCAN, so part of their difference is one of structure.", "HSE06": 2.46, "HISS": 2.91, "TASK": 1.59, "r²SCAN": 1.53}, {"member": "N", "note": "With the passivant: In HSE06 these atoms have left their sites in the clean stack, by up to 3.4 Å: in charge +5 and +4, Zn61, O111, O122 and Al163; in charge +3 and +2, Zn61 and O122. The energies and levels of such a charge include that rearrangement. With the passivant: In HSE06's charge +5, +4 and +3 the stack has rebonded well beyond the defect, and an atom over 5 Å away has moved by over 1 Å. Its energy and levels include that rearrangement. ", "HSE06": 1.31, "TASK": 0.12, "r²SCAN": 0.29}]}, {"quantity": "the level +1/0 with the passivant, in eV over the valence edge of amorphous InGaZn₄O₇", "methods_and_checks": ["Plane-wave PAW DFT, with waves that fade out about a cutoff of 510 eV and end at 561, the one k-point (¼, ¼, ¼) and 0.01 eV of Gaussian smearing. The meta-GGA r²SCAN and the screened hybrid HSE06 each relaxed all the atoms, at a fixed lattice. The learned potential PET-MAD proposed the forms. Each defect is in its lowest held charge, and a group such as OH is whole unless a note says otherwise. A layer's band edges are calculated apart, in the same functional on a k-mesh, and lined up by the potential at its inner atoms. They are the bulk material's, and lack a thin layer's confinement, though a monolayer's are those of the lone sheet. A crystal's have r²SCAN's shift from spin–orbit coupling, which nothing else has, and a glass's lie in the tails of its bands. Against 10 measured activation energies of H₂'s reaction with dangling bonds and of the H's loss, with zero-point terms, HSE06 was 0.35 eV off on average (16% of their size). That missed our marks, but beat predicting no change between like cases. The others' mean misses were: HISS 0.36 eV (17%), r²SCAN 0.39 eV (18%). At the Si and Ge of a channel, its barriers counted from H₂ in the gas were on average 0.33 eV too low (21%), and its energies to free an H atom 0.48 eV too high (18%). Some of the measured barriers count from H₂ dissolved in the oxide, which could move that first error by 0.1 eV (6%) either way. Those are all in Si, SiGe, SiC or SiO₂, and no other material's, passivant's or step's energy was checked. r²SCAN's anharmonic X–H stretches were on average 2.6% from 12 measured ones, some of them on free surfaces. That failed our check, as it did no better between like cases than predicting no change. Against 10 measured levels of dangling bonds at Si and SiC under SiO₂, HSE06 was 0.58 eV off on average (28% of the gap). That failed our check, as it did no better between like cases than predicting no change. On Si its +1/0 levels were on average 0.31 eV too low (28%), and its 0/−1 levels 0.13 eV too high (12%). On SiC those of a C adatom over a second-layer C, which may not be the measured centre, were 2.01 eV too high (62%). Against 46 measured levels of main-group defects in bulk crystals, placed in the middle of such stacks' channels, HSE06 gave a value for 43, and was 0.13 eV off on average (7% of the gap). That missed our marks, but beat predicting no change between like cases. Against 24 measured levels of transition metals placed likewise, HSE06 was 0.18 eV off on average (13% of the gap). That passed our check. Against 9 measured levels in insulators, which are less surely assigned, HSE06 gave a value for 7, and was 0.54 eV off on average (8% of the insulator's calculated gap), mostly too low. That missed our marks, but beat predicting no change between like cases. Against 36 measured valence offsets at insulators, HSE06 was 0.73 eV off on average (36% of their size), mostly too low. That missed our marks, but beat predicting no change between like cases. HSE06's isotropic hyperfine couplings were a median of 22% from 9 measured ones. That missed our marks, but beat predicting no change between like cases."], "members": [{"member": "2 H", "note": "In HSE06 these two charges are never the lowest together. In HSE06's charge +4 the passivant has left the vacancy's neighbours, and bonds only to O112 and O245. That charge's energies and levels are those of the open vacancy with the passivant beside it. With the passivant: In HSE06 these atoms have left their sites in the clean stack, by up to 2.0 Å: in charge +4, Zn61. The energies and levels of such a charge include that rearrangement. With the passivant: In charge +2 the atoms ended in different forms in HSE06 and r²SCAN, so part of their difference is one of structure.", "HSE06": 0.72, "HISS": 1.11, "TASK": -0.25}, {"member": "N", "note": "In HSE06 these two charges are never the lowest together. With the passivant: In HSE06 these atoms have left their sites in the clean stack, by up to 3.4 Å: in charge +5 and +4, Zn61, O111, O122 and Al163; in charge +3 and +2, Zn61 and O122. The energies and levels of such a charge include that rearrangement. With the passivant: In HSE06's charge +5, +4 and +3 the stack has rebonded well beyond the defect, and an atom over 5 Å away has moved by over 1 Å. Its energy and levels include that rearrangement. ", "HSE06": 0.65, "HISS": 1.11, "TASK": 0.1, "r²SCAN": 0.04}], "agreement": {"margin": 0.05, "HISS against HSE06": {"on_each_member's_sign": {"agree": 2, "disagree": 0}, "on_each_pair's_order": {"agree": 0, "disagree": 0, "too_close_to_tell": 1}, "mean_difference": 0.425, "mean_absolute_difference_as_percent_of_the_mean_size": 62.0, "mean_absolute_difference_in_changes_between_members_as_percent_of_their_mean_size": 100.0}, "TASK against HSE06": {"on_each_member's_sign": {"agree": 1, "disagree": 1}, "on_each_pair's_order": {"agree": 0, "disagree": 1}, "mean_difference": -0.76, "mean_absolute_difference_as_percent_of_the_mean_size": 110.9, "mean_absolute_difference_in_changes_between_members_as_percent_of_their_mean_size": 600.0}}}, {"quantity": "the level +3/+2 with the passivant, in eV over the valence edge of amorphous InGaZn₄O₇", "methods_and_checks": ["Plane-wave PAW DFT, with waves that fade out about a cutoff of 510 eV and end at 561, the one k-point (¼, ¼, ¼) and 0.01 eV of Gaussian smearing. The meta-GGA r²SCAN and the screened hybrid HSE06 each relaxed all the atoms, at a fixed lattice. The learned potential PET-MAD proposed the forms. Each defect is in its lowest held charge, and a group such as OH is whole unless a note says otherwise. A layer's band edges are calculated apart, in the same functional on a k-mesh, and lined up by the potential at its inner atoms. They are the bulk material's, and lack a thin layer's confinement, though a monolayer's are those of the lone sheet. A crystal's have r²SCAN's shift from spin–orbit coupling, which nothing else has, and a glass's lie in the tails of its bands. Against 10 measured activation energies of H₂'s reaction with dangling bonds and of the H's loss, with zero-point terms, HSE06 was 0.35 eV off on average (16% of their size). That missed our marks, but beat predicting no change between like cases. The others' mean misses were: HISS 0.36 eV (17%), r²SCAN 0.39 eV (18%). At the Si and Ge of a channel, its barriers counted from H₂ in the gas were on average 0.33 eV too low (21%), and its energies to free an H atom 0.48 eV too high (18%). Some of the measured barriers count from H₂ dissolved in the oxide, which could move that first error by 0.1 eV (6%) either way. Those are all in Si, SiGe, SiC or SiO₂, and no other material's, passivant's or step's energy was checked. r²SCAN's anharmonic X–H stretches were on average 2.6% from 12 measured ones, some of them on free surfaces. That failed our check, as it did no better between like cases than predicting no change. Against 10 measured levels of dangling bonds at Si and SiC under SiO₂, HSE06 was 0.58 eV off on average (28% of the gap). That failed our check, as it did no better between like cases than predicting no change. On Si its +1/0 levels were on average 0.31 eV too low (28%), and its 0/−1 levels 0.13 eV too high (12%). On SiC those of a C adatom over a second-layer C, which may not be the measured centre, were 2.01 eV too high (62%). Against 46 measured levels of main-group defects in bulk crystals, placed in the middle of such stacks' channels, HSE06 gave a value for 43, and was 0.13 eV off on average (7% of the gap). That missed our marks, but beat predicting no change between like cases. Against 24 measured levels of transition metals placed likewise, HSE06 was 0.18 eV off on average (13% of the gap). That passed our check. Against 9 measured levels in insulators, which are less surely assigned, HSE06 gave a value for 7, and was 0.54 eV off on average (8% of the insulator's calculated gap), mostly too low. That missed our marks, but beat predicting no change between like cases. Against 36 measured valence offsets at insulators, HSE06 was 0.73 eV off on average (36% of their size), mostly too low. That missed our marks, but beat predicting no change between like cases. HSE06's isotropic hyperfine couplings were a median of 22% from 9 measured ones. That missed our marks, but beat predicting no change between like cases."], "members": [{"member": "H", "note": "In HSE06 these two charges are never the lowest together. In HSE06's charge +3 the passivant has left the vacancy's neighbours, and bonds only to O245. That charge's energies and levels are those of the open vacancy with the passivant beside it. In HSE06's charge +2 the passivant has left the vacancy's neighbours, and bonds only to O112. That charge's energies and levels are those of the open vacancy with the passivant beside it. In HSE06's charge +1 the passivant has left the vacancy's neighbours, and bonds only to O112. That charge's energies and levels are those of the open vacancy with the passivant beside it. With the passivant: In HSE06 these atoms have left their sites in the clean stack, by up to 2.0 Å: in charge +3, Zn61. The energies and levels of such a charge include that rearrangement. With the passivant: In charge +1 the atoms ended in different forms in HSE06 and r²SCAN, so part of their difference is one of structure.", "HISS": 2.77, "TASK": 1.14}, {"member": "N", "note": "In HSE06 these two charges are never the lowest together. With the passivant: In HSE06 these atoms have left their sites in the clean stack, by up to 3.4 Å: in charge +5 and +4, Zn61, O111, O122 and Al163; in charge +3 and +2, Zn61 and O122. The energies and levels of such a charge include that rearrangement. With the passivant: In HSE06's charge +5, +4 and +3 the stack has rebonded well beyond the defect, and an atom over 5 Å away has moved by over 1 Å. Its energy and levels include that rearrangement. ", "HSE06": 1.07, "HISS": 1.36, "TASK": 0.75, "r²SCAN": 0.17}]}]}